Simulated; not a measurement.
{"formula": "K2AgLaBr6", "space_group": "P2_1/c", "property": "Bader charges", "method": {"name": "r²SCAN+rVV10, with Bader's analysis of the density", "program": "our DFT code", "known_error": "In our tests on over 100 crystals, our DFT code's and VASP's mean charges of an element differed by 0.01 e in the median, and by about 0.3 e at most, in perchlorates, where our DFT code's match a calculation with all the electrons."}, "notes": ["A Bader charge is not an oxidation state: in a salt it's usually smaller, and in an alloy it also counts how the atoms share the space.", "Our own script averages the atoms' charges, and gives any maximum of the density on a bond between two like atoms of a non-metal or metalloid to those atoms.", "The remaining notes are on the crystal's structure and ground state.", "r²SCAN+rVV10 puts Cu's and Ag's filled d levels too high, so such a compound's gap is typically 1 to 2 eV too narrow, and can close."], "structure": {"cell": {"a": 7.427, "b": 8.096, "c": 12.951, "beta": 122.87}, "sites": [["K", "4e", 0.2065, 0.0936, 0.7448], ["Ag", "2a", 0, 0, 0], ["La", "2d", 0.5, 0, 0.5], ["Br", "4e", 0.1196, 0.1905, 0.4421], ["Br", "4e", 0.2606, 0.6888, 0.442], ["Br", "4e", 0.3653, 0.032, 0.2426]], "relaxed_in": "r²SCAN+rVV10", "starting_structure": "a calculated one from the Alexandria database"}, "values": {"mean_charges_e": {"K": 0.85, "Ag": 0.56, "La": 1.99, "Br": -0.71}, "mean_basin_volumes_Å3": {"K": 21.8, "Ag": 20.2, "La": 21.5, "Br": 40.3}}, "ground_state": {"method": "r²SCAN+rVV10", "program": "our DFT code", "energy_above_hull_meV_per_atom": 52, "magnetic_order": "none"}, "run_times": {"this_property": ["Our DFT code, r²SCAN+rVV10 single point with Bader charges (20 atoms, 60 k-points): 23 s on 16 vCPUs (Intel Xeon)."]}}